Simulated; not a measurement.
{"formula": "NdAlGe", "space_group": "I4_1md", "property": "relaxed structure and ground state", "method": {"name": "rev-vdW-DF2", "program": "VASP 6.6.1", "in_general": "The crystal is relaxed with density functional theory in VASP, a plane-wave PAW code, using rev-vdW-DF2, a nonlocal van der Waals functional, with spin. DFT starts from a learned potential's guess (PET-MAD or PET-OMat) where that lies near the starting structure, and from the starting structure too where the guess goes far. A few collinear magnetic orders are tried wherever a moment survives, and the relaxation keeps the starting symmetry unless such an order lowers it. All this is at 0 K, for perfectly ordered crystals, without zero-point energy, spin–orbit coupling or a Hubbard U. VASP gives the energies, forces and stresses, and our own optimiser moves the atoms and the cell, with the stress corrected for the finite cutoff.", "caveats": ["Holding 4f in the core can leave false steps in formation energy against La and Lu, which keep it in the valence. We haven't measured them in rev-vdW-DF2. A frozen 4f shell overstates the lanthanides' contraction. In our r²SCAN tests against measured cells, insulators' volumes were typically 2% too large with Pr or Nd and 1 to 2% too small with Dy to Tm, against 0.5% too large with Y, La or Lu.", "Our PAW files hold the 4f electrons of Nd in the core, as those of a trivalent ion, so its 4f moments and levels are left out unless a method treats that shell by name."]}, "notes": ["Nd is calculated as trivalent, with its 4f electrons held in the core, so their moment and levels are left out.", "Holding 4f in the core can leave false steps in formation energy against La and Lu, which keep it in the valence. We haven't measured them in rev-vdW-DF2. A frozen 4f shell overstates the lanthanides' contraction. In our r²SCAN tests against measured cells, insulators' volumes were typically 2% too large with Pr or Nd and 1 to 2% too small with Dy to Tm, against 0.5% too large with Y, La or Lu."], "values": {"volume_Å3_per_atom": 22.08, "density_g_per_cm3": 6.11, "formation_energy_eV_per_atom": -0.718, "band_gap_eV": 0.0, "magnetic_order_without_4f_moments": "none"}, "structure": {"cell": {"a": 4.245, "c": 14.702}, "sites": [["Nd", "4a", 0, 0, 0], ["Al", "4a", 0, 0, 0.4156], ["Ge", "4a", 0, 0, 0.5814]], "relaxed_in": "rev-vdW-DF2", "starting_structure": "a calculated one from the Materials Project", "before_relaxation": {"space_group": "I4_1md", "cell": {"a": 4.268, "c": 14.655}, "sites": [["Nd", "4a", 0, 0, 0], ["Al", "4a", 0, 0, 0.416], ["Ge", "4a", 0, 0, 0.5821]]}}, "notes_on_the_results": {"notes": ["Relaxed NdAlGe: space group I4_1md, 6 atoms in the primitive cell, 22.08 Å³ per atom, 6.11 g/cm³", "Neighbours: Nd has 6 Al (2 at 3.23 and 4 at 3.25 Å) and 6 Ge (4 at 3.23 and 2 at 3.26 Å). Al has 3 Ge (1 at 2.44 and 2 at 2.46 Å) and 6 Nd (2 at 3.23 and 4 at 3.25 Å). Ge has 3 Al (1 at 2.44 and 2 at 2.46 Å) and 6 Nd (4 at 3.23 and 2 at 3.26 Å).", "Formation energy: −0.718 eV per atom, from double hcp Nd (space group P6_3/mmc), fcc Al (space group Fm-3m) and Ge (space group Fd-3m).", "Magnetism: no moments. No lower state came from starting with parallel spins. Nd's 4f moment is left out, since its 4f electrons are held in the core.", "Band gap (rev-vdW-DF2): none, as the valence and conduction bands overlap, by at least 0.22 eV. The density of states at the Fermi level, averaged over about 0.1 eV, is 0.06 per eV per atom."]}, "run_times": {"this_calculation": ["VASP, rev-vdW-DF2 single point, 5 runs (6 atoms): from 19 s (36 k-points, spin-polarised, light settings) to 52 s (400 k-points) on 16 vCPUs (AMD EPYC), summing to 3.2 min.", "The learned potential PET-OMat, finite-difference Hessian to precondition DFT's relaxation (6 atoms): 10 s on 4 vCPUs (Intel Xeon).", "VASP, rev-vdW-DF2 relaxation (6 atoms, 64 k-points, 4 steps): 52 s on 16 vCPUs (AMD EPYC).", "VASP, rev-vdW-DF2 single point with band energies (6 atoms, 400 k-points, bands at 486 k-points): 3.0 min on 16 vCPUs (AMD EPYC).", "Together these used 1.9 vCPU-hours."]}}